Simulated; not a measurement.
{"formula": "ScVO2(SeO3)2", "space_group": "P2_1/c", "property": "point defect", "of": {"defect": "V on Sc's site"}, "method": {"name": "HSE06 supercell at one k-point, with the atoms held where r²SCAN left them after a search in PBEsol, and corrected for its size", "program": "VASP 6.6.1, with our DFT code for the band gap and the permittivities, and pydefect 0.10.1 for the correction"}, "notes": ["Charges from +2 to −2 were calculated, in a supercell of 96 atoms whose images lie 9.2 Å apart. There, at one mean-value k-point, away from Γ, VASP relaxed 26 defect structures with PBEsol, and then, with r²SCAN, the best at each charge that the defect held. A relaxation stops, often at its first step in the second functional, once it is predicted to gain under 4 meV more in the first or 8 meV in the second, and that gain is counted. One that runs out of steps may have up to 50 meV left. The size correction (after Kumagai and Oba) uses a static permittivity of 7.0 to 10.4 by axis.", "VASP then ran HSE06 on five of the defect's structures and on the perfect cell, with the atoms held. Those are the states that were stable in r²SCAN or might become so, with any other spin that lay lowest in PBEsol but that neither of the two could hold, and the hybrid hasn't tested any other charge. The valence-band top is the perfect cell's highest level, moved by r²SCAN's step from its k-point to the true top, and the gap of 4.0 eV is HSE06's by our DFT code.", "Only the nearest neighbours are listed, so longer bonds may be left out.", "The remaining notes are on the crystal's structure and ground state.", "A real form can lie above another if it is made at high pressure or temperature. DFT can also misrank two forms, as r²SCAN puts rutile above anatase, and hcp Co above bcc.", "In our tests on thirteen oxides of pentavalent V, the gap in r²SCAN was from 13% narrower than the measured one to 30% wider, and more often wider."], "caution": "Some of these results are doubtful; see the notes after them.", "values": {"host_band_gap_eV": 3.96, "stable_charges": [2, 1, 0, -1], "further_charges_may_be_stable": true, "transition_levels": [{"charges": "+2/+1", "above_valence_band_eV": 0.28, "below_conduction_band_eV": 3.68}, {"charges": "+1/0", "above_valence_band_eV": 1.61, "below_conduction_band_eV": 2.35}, {"charges": "0/-1", "above_valence_band_eV": 2.69, "below_conduction_band_eV": 1.26}]}, "structure": {"cell": {"a": 6.621, "b": 15.919, "c": 6.683, "beta": 92.87}, "sites": [["Sc", "4e", 0.0584, 0.1983, 0.3555], ["V", "4e", 0.3314, 0.0166, 0.3152], ["Se", "4e", 0.0417, 0.1049, 0.851], ["Se", "4e", 0.4338, 0.684, 0.9731], ["O", "4e", 0.0247, 0.1766, 0.0361], ["O", "4e", 0.07, 0.1818, 0.6776], ["O", "4e", 0.1205, 0.0688, 0.3676], ["O", "4e", 0.2088, 0.5809, 0.6926], ["O", "4e", 0.2511, 0.6836, 0.1374], ["O", "4e", 0.37, 0.2177, 0.3828], ["O", "4e", 0.4242, 0.0618, 0.1301], ["O", "4e", 0.4956, 0.5723, 0.9694]], "relaxed_in": "r²SCAN", "starting_structure": "a measured one from the Crystallography Open Database"}, "ground_state": {"method": "r²SCAN", "program": "our DFT code", "energy_above_hull_meV_per_atom": 7, "magnetic_order": "none"}, "notes_on_the_results": {"notes": ["As the Fermi level rises through the gap, the defect's charge goes from +2 to +1, then 0, then −1. (+2/+1) lies 0.28 eV above the valence-band top and 3.68 eV below the conduction-band bottom. (+1/0) lies 1.61 eV above the valence-band top and 2.35 eV below the conduction-band bottom. (0/−1) lies 2.69 eV above the valence-band top and 1.26 eV below the conduction-band bottom.", "Counting from the valence-band top, the study from r²SCAN's energies, in the same gap, has (+2/+1) at 0.94 eV; (+1/0) at 1.83 eV; (0/−1) at 3.07 eV.", "At a charge of +2, it has 7 O at 1.77 to 2.25 Å, where Sc had 7 O at 2.07 to 2.34 Å. At a charge of +1, with one unpaired electron and 84% of the atoms' spin on one V, it has 6 O at 1.82 to 2.11 Å, where Sc had 7 O at 2.07 to 2.34 Å (of which 1 O is now 3.00 Å away). At a charge of 0, with two unpaired electrons and 71% of the atoms' spin on one V, it has 6 O at 1.80 to 2.17 Å, where Sc had 7 O at 2.07 to 2.34 Å (of which 1 O is now 2.98 Å away), and lies 0.3 Å off the site. At a charge of −1, with three unpaired electrons and 91% of the atoms' spin on two V, it has 6 O at 1.82 to 2.22 Å, where Sc had 7 O at 2.07 to 2.34 Å (of which 1 O is now 3.04 Å away), and lies 0.3 Å off the site.", "At a charge of −2 the run of a structure that isn't among the stable ones in r²SCAN didn't finish soundly, and is left out.", "At a charge of −1, HSE06 leaves a force of 1.4 eV/Å, net of any in the perfect cell, on an atom, so that state might gain up to some tenths of an eV by relaxing.", "Where V has a partly filled d or f shell, its levels are less sure, since its structures and spins come from semilocal functionals, and a hybrid too can misplace such a shell. That near the valence-band top, and at so high a charge, (+2/+1) may not lie in the gap at all, given the error of the correction for the cell's size.", "In the study in r²SCAN, the last electron at a charge of −1 is bound hardly more deeply, if at all, than one that traps itself in the perfect crystal, which gains 0.82 eV with its self-interaction avoided. So it may belong or pass to the host, and that charge may not be stable. In such a compound of V, HSE06's gap may be too wide as well as too narrow, and the levels' depths err with it.", "The remaining notes are on the crystal's structure and ground state.", "The crystal lies 7 meV per atom above another structure of this formula, a measured one (COD 4336278) in space group P2_1/c too but with its atoms arranged differently."], "on_the_method": {"known_error": "This sort of defect wasn't checked systematically, but donors' levels deeper than 0.1 eV were 0.3 eV from measured ones on average, and anion vacancies' 0.5 eV."}}, "run_times": {"this_property": ["Our DFT code, r²SCAN single point (48 atoms, 16 k-points): 14 s on 16 vCPUs (AMD EPYC).", "Our DFT code, HSE06 single point with band energies (48 atoms, 16 k-points, bands at 1 k-point): 7.8 min on 32 vCPUs (AMD EPYC).", "Our DFT code, r²SCAN single point with band energies (48 atoms, 30 k-points, bands at 4 k-points): 20 s on 16 vCPUs (AMD EPYC).", "Our DFT code, r²SCAN DFPT Γ-point phonons, permittivity and Born charges with their ground state (48 atoms, 24 k-points, further k-points of its own for the field's response): 5.2 min on 16 vCPUs (AMD EPYC).", "pydefect, finite-size charge corrections, 27 runs: 2 to 3 s each on 4 vCPUs, summing to 73 s.", "Its runs, timed or not, include those on the perfect crystal, and the semilocal search for the defect's structures."]}}